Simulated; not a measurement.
{"formula": "Ba2LaRh4Sb3", "space_group": "P-4m2", "property": "orbital make-up of the electronic states", "method": {"name": "r²SCAN, with Löwdin's projections of the states", "program": "our DFT code", "known_error": "In our tests on 61 crystals, our DFT code and VASP agreed within 0.05 eV on a centre and 1 point on a share nine times in ten, but another choice of orbitals often changes a share by 10 to 60% of itself, and typically moves a centre by 0.1 eV, or by 0.3 for an early metal's d and 0.7 for a metal's p."}, "notes": ["Our DFT code projects the states on free atoms' orbitals, made orthogonal by Löwdin's method, and our own script averages over energy, so counts and shares are approximate.", "A shell's centre is the mean energy of the middle 80% of its filled states, over all its element's atoms, and its marks are the means around their 10% and 90% points. Its count includes its share of the bonds, so a formally empty shell has one too.", "Energies are from the Fermi level, and states are counted down to −12 eV, or −17 for Ba 5p, La 5d, Sb 5s and Sb 5p. A shell may have gaps between its marks, so its centre is a mean and needn't be a level. Weight in a distant band can pull a mark far out, and the centre too.", "Densities of states are of both spins, and are converged to about 5%, except beside narrow peaks and in dips. Those at the Fermi level are averaged over about 0.1 eV, so beside a steep edge they take in its tail.", "The rest of the states lies in shells that aren't named, such as most elements' outer s, or in no orbital, as between the atoms. Most metals' empty p shells aren't projected on, so their neighbours' counts and shares take in part of that weight.", "The empty d shell of Ba is projected on for the shares, and not for the counts.", "The d shells of Ba and La are wide enough to take in part of the neighbours' states, so their weight in the filled states and at the Fermi level can be too high.", "The f shell of La is empty in the free atom, so its count is mixed in from other states, and its weight in the filled states and at the Fermi level depends much on the projection.", "These states are calculated without spin–orbit coupling, which would split Ba 5p and Sb 5p.", "The remaining notes are on the crystal's structure and ground state.", "The magnetic orders were compared without spin–orbit coupling, which is strong on Rh, and can change which is lowest."], "caution": "The crystal's structure or ground state is in some doubt; see the notes after the results.", "values": {"filled_shells": {"Ba 5p": {"electrons_per_atom": 5.9, "centre_eV": -13.57, "lower_mark_eV": -13.7, "upper_mark_eV": -12.9}, "La 5d": {"electrons_per_atom": 2.4, "centre_eV": -2.72, "lower_mark_eV": null, "upper_mark_eV": -0.8}, "La 4f": {"electrons_per_atom": 0.3, "centre_eV": -1.93, "lower_mark_eV": -3.4, "upper_mark_eV": -0.5}, "Rh 4d": {"electrons_per_atom": 8.6, "centre_eV": -2.3, "lower_mark_eV": -3.9, "upper_mark_eV": -1.0}, "Sb 5s": {"electrons_per_atom": 1.6, "centre_eV": -9.81, "lower_mark_eV": -10.4, "upper_mark_eV": -6.7}, "Sb 5p": {"electrons_per_atom": 3.7, "centre_eV": -3.32, "lower_mark_eV": -4.8, "upper_mark_eV": -0.6}}, "states_at_the_fermi_level_per_eV_per_atom": 0.56, "mean_states_per_eV_per_atom_in_ranges_from_the_fermi_level": {"−1.5 to 0 eV": 0.62, "−0.3 to 0 eV": 0.61, "0 to 0.3 eV": 0.57, "0 to 1.5 eV": 0.52}, "shares_at_the_fermi_level_percent": {"Rh 4d": 41, "Sb 5p": 25, "Ba 5d": 18, "La 5d": 5, "Sb 5s": 1, "La 4f": 1, "the rest": 9}, "states_at_the_fermi_level_per_eV_per_atom_of_its_element": {"Ba 5d": 0.5, "La 5d": 0.3, "La 4f": 0.048, "Rh 4d": 0.57, "Sb 5s": 0.023, "Sb 5p": 0.46}}, "structure": {"cell": {"a": 4.675, "c": 11.048}, "sites": [["Ba", "2g", 0, 0.5, 0.264], ["La", "1a", 0, 0, 0], ["Rh", "1c", 0.5, 0.5, 0.5], ["Rh", "1d", 0, 0, 0.5], ["Rh", "2g", 0, 0.5, 0.8621], ["Sb", "1b", 0.5, 0.5, 0], ["Sb", "2g", 0, 0.5, 0.6206]], "relaxed_in": "r²SCAN", "starting_structure": "a calculated one from the Alexandria database"}, "ground_state": {"method": "r²SCAN", "program": "our DFT code", "energy_above_hull_meV_per_atom": 54, "magnetic_order": "ferromagnetic", "kind_of_order_is_decided_in_this_method": false}, "notes_on_the_results": {"notes": ["Part of La 5d lies far down, among the s bands, which pull its lower mark down to −7.0 eV, so that isn't given as a value.", "Within 1.5 eV of the Fermi level the density of states, per eV and atom and averaged over about 0.1 eV, is highest (1.04) at the lower end of that range. Within 1.5 eV of the Fermi level it is lowest (0.21) at the upper end of that range.", "The remaining notes are on the crystal's structure and ground state.", "The magnetic order is undecided, since the lowest states are too close to rank with confidence. DFT often gives a metal weak moments that the real one lacks, so this one's may not be real."]}, "run_times": {"this_property": ["Our DFT code, r²SCAN single point with density of states, 2 runs (10 atoms, 256 k-points, 1,176-point k-mesh for the density of states, spin-polarised): 1.7 to 1.9 min each on 16 vCPUs (AMD EPYC).", "Of these, the runs added for the analysis of the shells (methods run: r²SCAN) used 27 vCPU-minutes.", "Of these, the runs added for the analysis of the Fermi level (methods run: r²SCAN) used 30 vCPU-minutes.", "A calculation may also rest on runs that weren't added for it."]}}